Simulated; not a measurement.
{"formula": "RbSrLaBr6", "space_group": "P-31c", "property": "electric field gradients and quadrupole couplings", "method": {"name": "r²SCAN+rVV10", "program": "dft", "known_error": "In our tests on 74 crystals, 83 quadrupole couplings of various elements lay typically 10% from the measured ones, and within 25% four times in five, though small ones can be far off."}, "notes": ["The gradients are for atoms at rest. Vzz is the tensor's principal value of largest size. A coupling is the size of eQVzz/h, for the isotope's tabulated quadrupole moment Q (Stone, IAEA, INDC(NDS)-0833, 2021).", "The remaining notes are on the crystal's structure and ground state.", "The gap of a halide in r²SCAN+rVV10 is typically 25 to 35% too narrow, by our tests."], "values": {"sites": {"Rb": {"Vzz_1e21_V_per_m2": 1.02, "asymmetry": 0.0, "isotope": "87Rb", "quadrupole_coupling_size_MHz": 3.29, "highest_NQR_line_MHz": 1.65}, "Sr": {"Vzz_1e21_V_per_m2": 0.88, "asymmetry": 0.0, "isotope": "87Sr", "quadrupole_coupling_size_MHz": 6.49, "highest_NQR_line_MHz": 1.08}, "La": {"Vzz_1e21_V_per_m2": 0.83, "asymmetry": 0.0, "isotope": "139La", "quadrupole_coupling_size_MHz": 4.12, "highest_NQR_line_MHz": 0.882}, "Br": {"Vzz_1e21_V_per_m2": -5.47, "asymmetry": 0.57, "Vzz_axis": "at 84° to its shortest bond (to La)", "isotope": "79Br", "quadrupole_coupling_size_MHz": 40.8, "highest_NQR_line_MHz": 21.5}}}, "structure": {"cell": {"a": 7.827, "c": 13.761}, "sites": [["Rb", "2b", 0, 0, 0], ["Sr", "2c", "1/3", "2/3", 0.25], ["La", "2d", "2/3", "1/3", 0.25], ["Br", "12i", 0.0088, 0.3749, 0.6282]], "relaxed_in": "r²SCAN+rVV10", "starting_structure": "a calculated one from the Alexandria database"}, "ground_state": {"method": "r²SCAN+rVV10", "program": "dft", "energy_above_hull_meV_per_atom": 79, "magnetic_order": "none"}, "notes_on_the_results": {"notes": ["By Löwdin's projections, Br's p orbital along the axis of Vzz holds 1.87 electrons, and the two across it 1.81 each on average. These counts move charge from anions to cations, so they compare only between sites with like neighbours, and to about 0.03 electron. In our tests an imbalance of under 0.2 electron followed the gradient poorly."]}, "run_times": {"this_property": ["r²SCAN+rVV10 single point with electric field gradients (18 atoms, 75 k-points): 11 s on 16 vCPUs (Intel Xeon).", "r²SCAN+rVV10 single point (18 atoms, 75 k-points): 17 s on 16 vCPUs (Intel Xeon).", "Together these used 7.5 vCPU-minutes."]}}